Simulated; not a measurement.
{"formula": "NiIrSe4", "space_group": "P2/m", "property": "Bader charges", "method": {"name": "r²SCAN+rVV10, with Bader's analysis of the density", "program": "our DFT code", "known_error": "In our tests on over 100 crystals, our DFT code's and VASP's mean charges of an element differed by 0.01 e in the median, and by about 0.3 e at most, in perchlorates, where our DFT code's match a calculation with all the electrons."}, "notes": ["A Bader charge is not an oxidation state: in a salt it's usually smaller, and in an alloy it also counts how the atoms share the space.", "Our own script averages the atoms' charges, and gives any maximum of the density on a bond between two like atoms of a non-metal or metalloid to those atoms.", "Electrons between the atoms, as in an electride, count as an atom's unless the density has a maximum there.", "The values leave out spin–orbit coupling."], "structure": {"cell": {"a": 5.013, "b": 3.647, "c": 6.236, "beta": 92.13}, "sites": [["Ni", "1a", 0, 0, 0], ["Ir", "1f", 0, 0.5, 0.5], ["Se", "2m", 0.2666, 0, 0.347], ["Se", "2n", 0.2349, 0.5, 0.8533]], "relaxed_in": "r²SCAN+rVV10", "starting_structure": "a calculated one from the Alexandria database"}, "values": {"mean_charges_e": {"Ni": 0.47, "Ir": 0.25, "Se": -0.18}, "mean_basin_volumes_Å3": {"Ni": 10.9, "Ir": 17.0, "Se": 21.5}}, "ground_state": {"method": "r²SCAN+rVV10", "program": "our DFT code", "energy_above_hull_meV_per_atom": 30, "magnetic_order": "none"}, "run_times": {"this_property": ["Our DFT code, r²SCAN+rVV10 single point with Bader charges (6 atoms, 756 k-points): 11 s on 16 vCPUs (AMD EPYC)."]}}